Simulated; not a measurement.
{"formula": "Er6Zn23Ge", "space_group": "Fm-3m", "property": "a calculation that gave no result", "of": {"calculation": "the Boltzmann equation for a metal", "settings": {"spin-orbit": false, "functional": "r2SCAN"}}, "method": {"name": "An attempt at harmonic phonons and their coupling to the electrons by linear response in r²SCAN, without spin–orbit coupling, and then at the Boltzmann equation", "program": "our DFT code"}, "notes": ["The remaining notes are on the crystal's structure and ground state.", "Er is calculated as trivalent, with its 4f electrons held in the core, so their moment and levels are left out. Its PAW file is pslibrary's, regenerated with an added f projector that was set by agreement with VASP."], "structure": {"cell": {"a": 12.607}, "sites": [["Er", "24e", 0.2826, 0, 0], ["Zn", "4a", 0, 0, 0], ["Zn", "24d", 0, 0.25, 0.25], ["Zn", "32f", 0.1262, 0.1262, 0.1262], ["Zn", "32f", 0.3301, 0.3301, 0.3301], ["Ge", "4b", 0.5, 0.5, 0.5]], "relaxed_in": "r²SCAN", "starting_structure": "a calculated one from the Materials Project"}, "ground_state": {"method": "r²SCAN", "program": "our DFT code", "energy_above_hull_meV_per_atom": 3, "magnetic_order_without_4f_moments": "none"}, "notes_on_the_results": {"notes": ["It was stopped before it finished."]}, "run_times": {"this_calculation": ["Our DFT code, r²SCAN single point (30 atoms, 3×3×3 k-mesh): 17 s on 4 vCPUs (Intel Xeon).", "Our DFT code, r²SCAN single point (30 atoms, 6×6×6 k-mesh): 7 s on 16 vCPUs (AMD EPYC).", "Our DFT code, r²SCAN relaxation (30 atoms, 5×5×5 k-mesh, 2 steps): 13 s on 16 vCPUs (Intel Xeon).", "Our DFT code, r²SCAN DFPT electron–phonon coupling with its ground state, Boltzmann resistivity and Eliashberg equations, unfinished (30 atoms, 108 k-points, 4-point q-mesh): 20 h on 60 vCPUs (Intel Xeon).", "Together these used 1200 vCPU-hours."]}}